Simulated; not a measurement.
{"formula": "TiNi", "space_group": "Pm-3m", "property": "relaxed structure and ground state", "method": {"name": "r²SCAN", "program": "dft", "in_general": "The crystal is relaxed with density functional theory in a plane-wave PAW code, using r²SCAN, a meta-GGA functional, with spin. DFT starts from a learned potential's guess (PET-MAD or PET-OMat) where that lies near the starting structure, and from the starting structure too where the guess goes far. A few collinear magnetic orders are tried wherever a moment survives, and the relaxation keeps the starting symmetry unless such an order lowers it. All this is at 0 K, for perfectly ordered crystals, without zero-point energy, spin–orbit coupling, a Hubbard U or long-range dispersion forces."}, "structure": {"cell": {"a": 2.988}, "sites": [["Ti", "1a", 0, 0, 0], ["Ni", "1b", 0.5, 0.5, 0.5]], "relaxed_in": "r²SCAN", "starting_structure": "a calculated one from the Materials Project", "before_relaxation": {"space_group": "Pm-3m", "cell": {"a": 2.988}, "sites": [["Ti", "1a", 0, 0, 0], ["Ni", "1b", 0.5, 0.5, 0.5]]}}, "values": {"volume_Å3_per_atom": 13.34, "density_g_per_cm3": 6.63, "formation_energy_eV_per_atom": -0.329, "cohesive_energy_eV_per_atom": 5.0, "band_gap_eV": 0.0, "magnetic_order": "none"}, "notes_on_the_results": {"notes": ["Relaxed TiNi: space group Pm-3m, 2 atoms in the primitive cell, 13.34 Å³ per atom, 6.63 g/cm³", "Neighbours: Ti has 8 Ni at 2.59 Å and 6 Ti at 2.99 Å. Ni has 8 Ti at 2.59 Å and 6 Ni at 2.99 Å.", "Formation energy: −0.329 eV per atom, from ω-Ti (space group P6/mmm, lower in r²SCAN than its usual form) and ferromagnetic fcc Ni (space group Fm-3m).", "Cohesive energy: 5.00 eV per atom, from free atoms. The elements' own are Ti 4.68, Ni 4.65. The calculated values leave out spin–orbit coupling, which lowers the cohesive energy of this crystal by 0.07 eV per atom, to 4.93. That estimate has only the changes in the elements' own cohesive energies.", "Magnetism: no moments. No lower state came from starting with parallel or opposed spins. The first, coarse run had moments, which died in the relaxation.", "Band gap (r²SCAN): none, so it is a metal. The density of states at the Fermi level, averaged over about 0.1 eV, is 1.23 per eV per atom."]}, "run_times": {"this_calculation": ["r²SCAN single point, 12 runs: from 2 s (2 atoms, 2,048 k-points, light settings) to 39 s (4 atoms, 1,024 k-points, spin-polarised, light settings) on 4 vCPUs (Intel Xeon), summing to 2.5 min.", "r²SCAN relaxation, 3 runs (2 atoms, 3 steps): from 8 s (8,788 k-points) to 48 s (3,456 k-points, spin-polarised) on 4 vCPUs (Intel Xeon), summing to 79 s.", "r²SCAN single point with band energies (2 atoms, 1,458 k-points, bands at 288 k-points): 2 s on 4 vCPUs (Intel Xeon).", "Together these used 16 vCPU-minutes."]}}